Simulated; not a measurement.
{"stack_from_the_bottom_up": "Ru(0001) | IrAl(110)", "subject": "The electrical resistance and the adhesion of a clean, sharp join of two conductors, as at the floor of a via in a chip's wiring.", "series": ["Sharp joins with Ru(0001) (what changes is the other conductor, and with it the match of the lattices)", "Sharp joins with IrAl(110) (what changes is the other conductor, and with it the match of the lattices)"], "method": {"structure": "Plane-wave PAW r²SCAN in our DFT code, at 0 K, with a smooth cutoff centred on 570 eV and no spin–orbit coupling. The slab has 100 atoms and 63 Å², with vacuum beyond it and a dipole correction. Its crystals share one plane lattice, at which each bulk was relaxed along the normal. Each lead's outer planes keep that bulk's spacing, and the upper ones move as one block. The rest was relaxed with 14 k-points in the plane and 0.2 eV of Gaussian smearing, without spin.", "search": "The learned potentials PET-MAD-XS and PET-MAD proposed forms, in 360 relaxations and short anneals. Those varied each crystal's translation and twin, and the number of each lead's atoms at its face (by whole formula units), which come from or go to its bulk. 2 of 2 independent searches ended within 0.01 J/m² of PET-MAD's lowest. r²SCAN relaxed 2 forms, and the lowest that kept both leads' crystals whole is given. The faces, their terminations and orientation, and the repeat were chosen, and not searched. The interfaces were kept sharp, so mixing and reaction weren't tried.", "resistance": "Landauer transmission at zero bias between two semi-infinite perfect crystals, from plane-wave PAW DFT in our DFT code, in r²SCAN, PBEsol, LAK (the meta-GGA of Lebeda, Aschebrock and Kümmel) and PBEsol+SOC (with spin–orbit coupling), all on one structure. The junction's potential comes from a slab of 200 atoms, with about 15 Å or more of each crystal, k-points that span 38 Å or more, a Gaussian smearing of 0.1 eV and no search for lower electronic states. Each crystal's potential comes from a bulk run of its own. The plane waves fade out smoothly around 570 eV in r²SCAN, 360 eV in PBEsol, 570 eV in LAK and 360 eV in PBEsol+SOC. The conductance per area, G, is averaged over the electrons' energies at 300 K, with the atoms at rest, and is summed over 1,095 inequivalent k-points in r²SCAN, which the program refined. With G₁ and G₂ the perfect crystals' ballistic conductances, the specific resistance is 1/G − (1/G₁ + 1/G₂)/2, a formula that takes the arriving electrons' directions to be randomised. 1 fΩ m² is 10⁻¹⁵ Ω m².", "adhesion": "The work of adhesion parts two materials. A bare lead is left with a perfect, pure face, for which any atoms come from or go to its bulk. Each half keeps the stack's plane lattice, and was shaken and relaxed by r²SCAN, with no search for reconstructions. The energies are single points with 28 k-points and 0.15 eV of smearing, extrapolated to none, each with a search for lower electronic states, which tries other magnetic orders in r²SCAN only. PBEsol and RPBE use r²SCAN's structures, scaled evenly to their own mean volume of the two leads."}, "checks_and_errors": {"resistance": "This method missed its lab check. On sharp joins of 27 pairs of elemental metals, the main method differed from the resistances measured in cold, mostly sputtered multilayers by a factor of 1.8 on average, with 16 too high, and several off by over threefold. A magnet counted by a quarter of the sum of its two spins' resistances. Without the 4 pairs that mix most in those samples the mean factor was 1.6. Where two pairs' measurements differ by over 75%, it ordered them rightly 83% of the time. Through a layer of h-BN it was many orders of magnitude under the one measurement, whose transferred sheet may not have been in clean contact. We found no usable measurement for a conducting liner, a residue or a compound's join. As a second code, SIESTA with TBtrans repeated 88 of our smaller junctions in PBEsol, on the same structures and by the same formula. Of those, 53 had a liner or residue, and 81 were drawn at random. It gave no result on 2 more. It hadn't finished 2 more. Our DFT code's whole resistance differed from SIESTA's by a median 1.9%, and by at most 17%.", "adhesion": "Works of adhesion missed our lab check, on 12 similar pairs, nearly all with Cu. Clean cells at 0 K differed from the measurements, most of which were made hot, by 99% of their size on average (10 too high).", "our_tests_of_these_stacks": "In 12 stacks, longer leads with refined k-points moved the resistance by under 4%, but by 9% through graphene. In eight, denser k-points moved the work by under 1%. Relaxing 4 Å more of each lead moved the work by up to 3%, and the resistance by up to 4% in six joins and by 5, 9 and 21% through three crystalline films. In 12 joins drawn at random, a search of twice the effort from another seed found a form over 0.01 J/m² lower once, by 0.02 J/m². Another orientation can change both values far more. ", "limits": "A real join is often rough, mixed or contaminated. A small repeat has no widely spaced misfit dislocations, and fixes the crystals' orientation and strain."}, "layers_in_r²SCAN": {"lower Ru": {"crystal": "hcp", "surface_cells": 10, "principal_strains_in_the_plane_percent": [2.4, -2.3], "strain_along_the_normal_percent": 0.0}, "upper IrAl": {"crystal": "CsCl type", "surface_cells": 5, "principal_strains_in_the_plane_percent": [2.4, -2.3], "strain_along_the_normal_percent": 0.0, "least_angle_between_its_closest_rows_and_those_of_the_crystal_below_deg": 0}, "atoms_added_to_the_lower_and_the_upper_lead's_perfect_face": [0, 0]}, "resistance": {"by_method": {"r²SCAN": {"specific_resistance_fOhm_m2": 6.76, "conductance_per_fOhm_m2": 0.1154, "perfect_crystal's_ballistic_conductance_per_fOhm_m2": {"lower Ru": 1.68, "upper IrAl": 0.31}, "percent_of_channels_reflected": {"lower Ru": 93.1, "upper IrAl": 62.8}, "percent_that_must_reflect_for_want_of_a_channel_at_the_same_wavevector_of_this_cell": {"lower Ru": 82.0, "upper IrAl": 0.0}, "program's_estimate_of_the_k_sum's_error_in_the_conductance_percent": 0.9}, "PBEsol": {"specific_resistance_fOhm_m2": 5.97, "conductance_per_fOhm_m2": 0.1283, "perfect_crystal's_ballistic_conductance_per_fOhm_m2": {"lower Ru": 1.67, "upper IrAl": 0.327}, "percent_of_channels_reflected": {"lower Ru": 92.3, "upper IrAl": 60.8}, "percent_that_must_reflect_for_want_of_a_channel_at_the_same_wavevector_of_this_cell": {"lower Ru": 81.0, "upper IrAl": 1.0}, "change_in_the_resistance_on_every_other_k_point_percent": -3.3}, "LAK": {"specific_resistance_fOhm_m2": 8.34, "conductance_per_fOhm_m2": 0.09614, "perfect_crystal's_ballistic_conductance_per_fOhm_m2": {"lower Ru": 1.69, "upper IrAl": 0.283}, "percent_of_channels_reflected": {"lower Ru": 94.3, "upper IrAl": 66.0}, "percent_that_must_reflect_for_want_of_a_channel_at_the_same_wavevector_of_this_cell": {"lower Ru": 83.0, "upper IrAl": 0.0}, "program's_estimate_of_the_k_sum's_error_in_the_conductance_percent": 0.9}, "PBEsol+SOC": {"specific_resistance_fOhm_m2": 6.66, "conductance_per_fOhm_m2": 0.1169, "perfect_crystal's_ballistic_conductance_per_fOhm_m2": {"lower Ru": 1.65, "upper IrAl": 0.313}, "percent_of_channels_reflected": {"lower Ru": 92.9, "upper IrAl": 62.7}, "percent_that_must_reflect_for_want_of_a_channel_at_the_same_wavevector_of_this_cell": {"lower Ru": 81.0, "upper IrAl": 0.0}, "change_in_the_resistance_on_every_other_k_point_percent": -4.2}}, "range_across_methods_as_percent_of_their_mean": 34.2, "what_it_adds_to_a_via_of_10_by_10_nm_in_r²SCAN_ohm": 67.6, "specific_resistance_if_the_join_scattered_every_electron_at_random_from_r²SCAN's_leads_fOhm_m2": 1.91}, "adhesion": {"lower Ru | upper IrAl": {"work_of_adhesion_J_m2": {"r²SCAN": 4.17, "PBEsol": 4.42, "RPBE": 3.47}, "work_functions_of_the_parted_faces_in_r²SCAN_eV": {"lower half": 4.97, "upper half": 5.1}}}, "with_copper_for_comparison": {"Cu(111) | Ru(0001)": {"specific_resistance_fOhm_m2": {"r²SCAN": 1.05, "PBEsol": 1.06, "LAK": 1.04}, "work_of_adhesion_J_m2": {"r²SCAN": 3.33, "PBEsol": 3.56, "RPBE": 2.57}}, "Cu(111) | IrAl(110)": {"specific_resistance_fOhm_m2": {"r²SCAN": 5.2, "PBEsol": 4.75, "LAK": 6.27, "PBEsol+SOC": 5.09}, "work_of_adhesion_J_m2": {"r²SCAN": 3.13, "PBEsol": 3.31, "RPBE": 2.43}}}, "bonds_and_charges_in_r²SCAN": {"lower Ru | upper IrAl": {"spacing_of_the_two_first_layers_A": 2.28, "their_ranges_of_heights_A": [0.21, 0.14], "pairs_of_the_two_materials": {"Ru-Al": {"shortest_A": 2.57, "within_3.19_A": {"per_nm2": 22.1, "mean_A": 2.73}}, "Ru-Ir": {"shortest_A": 2.66, "within_3.43_A": {"per_nm2": 25.2, "mean_A": 2.86}}}, "atoms_at_the_interface": {"lower Ru": {"Ru": {"atoms": 10, "mean_bader_charge_e": -0.18}}, "upper IrAl": {"Ir": {"atoms": 5, "mean_bader_charge_e": -2.03}, "Al": {"atoms": 5, "mean_bader_charge_e": 2.21}}}}, "the leads' deeper relaxed planes": {"lower Ru": {"Ru": {"atoms": 20, "mean_bader_charge_e": 0.01}}, "upper IrAl": {"Ir": {"atoms": 10, "mean_bader_charge_e": -2.24}, "Al": {"atoms": 10, "mean_bader_charge_e": 2.33}}}, "net_bader_charge_e_per_nm2": {"lower Ru": -2.5, "upper IrAl": 2.5}}, "structure": {"about": "The relaxed slab. Its first 20 atoms and its next 20 are perfect crystal, which the lower and the upper lead continue.", "cell_A": [[5.2969, 0.0, 0.0], [-1.5403, 11.9658, 0.0], [0.0, 0.0, 33.0]], "atoms_A": [["Ru", 0.003, 0.008, 8.631], ["Ru", 3.933, 2.401, 8.631], ["Ru", 2.565, 4.794, 8.631], ["Ru", 1.198, 7.187, 8.631], ["Ru", -0.169, 9.58, 8.631], ["Ru", 2.652, 0.008, 8.631], ["Ru", 1.284, 2.401, 8.631], ["Ru", -0.083, 4.794, 8.631], ["Ru", 3.846, 7.187, 8.631], ["Ru", 2.479, 9.58, 8.631], ["Ru", -0.205, 11.16, 6.5], ["Ru", -0.032, 1.588, 6.5], ["Ru", 3.897, 3.981, 6.5], ["Ru", 2.53, 6.374, 6.5], ["Ru", 1.162, 8.767, 6.5], ["Ru", 2.443, 11.16, 6.5], ["Ru", 2.616, 1.588, 6.5], ["Ru", 1.249, 3.981, 6.5], ["Ru", -0.119, 6.374, 6.5], ["Ru", 3.811, 8.767, 6.5], ["Ir", 3.573, 8.73, 23.611], ["Ir", 1.762, 6.337, 23.611], ["Ir", -0.048, 3.944, 23.611], ["Ir", 3.438, 1.551, 23.611], ["Ir", 0.087, 11.123, 23.611], ["Al", 4.411, 6.337, 23.611], ["Al", 2.6, 3.944, 23.611], ["Al", 0.789, 1.551, 23.611], ["Al", 2.735, 11.123, 23.611], ["Al", 0.925, 8.73, 23.611], ["Ir", 0.019, 7.534, 25.727], ["Ir", 3.505, 5.14, 25.727], ["Ir", 1.695, 2.747, 25.727], ["Ir", 5.181, 0.354, 25.727], ["Ir", 1.83, 9.927, 25.727], ["Al", 0.857, 5.14, 25.727], ["Al", 4.343, 2.747, 25.727], ["Al", 2.532, 0.354, 25.727], ["Al", -0.819, 9.927, 25.727], ["Al", 2.668, 7.534, 25.727], ["Ru", -0.218, 11.194, 15.071], ["Ru", -0.006, 1.599, 14.976], ["Ru", 3.89, 4.019, 14.918], ["Ru", 2.503, 6.28, 14.966], ["Ru", 1.101, 8.722, 14.998], ["Ru", 2.445, 11.198, 14.997], ["Ru", 2.617, 1.663, 14.952], ["Ru", 1.249, 3.946, 14.917], ["Ru", -0.169, 6.357, 14.979], ["Ru", 3.767, 8.726, 15.129], ["Ru", 0.008, 0.002, 12.906], ["Ru", 3.956, 2.381, 12.872], ["Ru", 2.555, 4.778, 12.853], ["Ru", 1.174, 7.199, 12.902], ["Ru", -0.192, 9.563, 12.957], ["Ru", 2.66, -0.011, 12.927], ["Ru", 1.294, 2.385, 12.851], ["Ru", -0.086, 4.79, 12.865], ["Ru", 3.817, 7.184, 12.917], ["Ru", 2.46, 9.589, 12.931], ["Ru", -0.204, 11.145, 10.776], ["Ru", -0.028, 1.571, 10.753], ["Ru", 3.902, 3.972, 10.747], ["Ru", 2.522, 6.377, 10.765], ["Ru", 1.156, 8.774, 10.778], ["Ru", 2.443, 11.155, 10.772], ["Ru", 2.623, 1.571, 10.751], ["Ru", 1.249, 3.973, 10.749], ["Ru", -0.124, 6.382, 10.769], ["Ru", 3.804, 8.765, 10.787], ["Ir", 5.192, 0.301, 17.321], ["Ir", 1.86, 9.919, 17.318], ["Ir", 0.011, 7.586, 17.333], ["Ir", 3.505, 5.177, 17.308], ["Ir", 1.669, 2.716, 17.298], ["Al", -0.785, 9.934, 17.269], ["Al", 2.656, 7.54, 17.237], ["Al", 0.854, 5.157, 17.203], ["Al", 4.312, 2.73, 17.189], ["Al", 2.548, 0.338, 17.198], ["Ir", 0.1, 11.122, 19.426], ["Ir", 3.574, 8.734, 19.438], ["Ir", 1.756, 6.341, 19.412], ["Ir", -0.058, 3.942, 19.391], ["Ir", 3.433, 1.546, 19.398], ["Al", 0.934, 8.731, 19.403], ["Al", 4.411, 6.333, 19.372], ["Al", 2.589, 3.941, 19.335], ["Al", 0.78, 1.553, 19.364], ["Al", 2.739, 11.127, 19.398], ["Ir", 1.832, 9.929, 21.514], ["Ir", 0.016, 7.531, 21.509], ["Ir", 3.499, 5.137, 21.496], ["Ir", 1.695, 2.748, 21.493], ["Ir", 5.186, 0.357, 21.502], ["Al", 2.664, 7.528, 21.516], ["Al", 0.85, 5.135, 21.501], ["Al", 4.342, 2.75, 21.498], ["Al", 2.538, 0.361, 21.513], ["Al", -0.815, 9.928, 21.52]]}, "run_times": ["r²SCAN relaxation of a bulk crystal, in our DFT code (2 atoms): 9 s on 8 vCPUs (AMD EPYC).", "r²SCAN relaxation of a bulk crystal, in our DFT code (2 atoms): 9 s on 16 vCPUs (AMD EPYC).", "r²SCAN relaxation of the bulk crystals on their common plane lattice, in our DFT code (2 atoms): 80 s on 16 vCPUs (AMD EPYC).", "search for the stack's forms with the learned potentials PET-MAD-XS and PET-MAD, 2 runs (100 atoms): 414 to 438 s each on 16 vCPUs (AMD EPYC).", "r²SCAN relaxation of the stack, in our DFT code, 2 runs (100 atoms): 25 to 28 s each on one H200.", "r²SCAN single point, in our DFT code, 3 runs (50 to 100 atoms): 38 to 73 s each on one H200.", "r²SCAN relaxation of one of the parted halves, in our DFT code, 2 runs (50 atoms): 14 to 15 s each on one H200.", "PBEsol relaxation of a bulk crystal, in our DFT code (2 atoms): 10 s on 8 vCPUs (AMD EPYC).", "PBEsol relaxation of a bulk crystal, in our DFT code (2 atoms): 21 s on 16 vCPUs (Intel Xeon).", "PBEsol single point, in our DFT code, 3 runs (50 to 100 atoms): 14 to 32 s each on one H200.", "RPBE relaxation of a bulk crystal, in our DFT code (2 atoms): 11 s on 8 vCPUs (AMD EPYC).", "RPBE relaxation of a bulk crystal, in our DFT code (2 atoms): 15 s on 16 vCPUs (AMD EPYC).", "RPBE single point, in our DFT code, 3 runs (50 to 100 atoms): 15 to 42 s each on one H200.", "r²SCAN transmission in our DFT code, 2 runs (200 atoms): 95 to 600 s each on one H200.", "PBEsol transmission in our DFT code (200 atoms): 87 s on one H200.", "LAK transmission in our DFT code, 2 runs (200 atoms): 114 to 710 s each on one H200.", "PBEsol+SOC transmission in our DFT code (200 atoms): 349 s on one H200."]}